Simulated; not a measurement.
{"step": "OCFO* → CO2* + F*", "face": "Cu(111)", "about": "Part of a network of reactions for the thermal atomic layer deposition of Cu on itself. The slab was cut from the crystal at rev-vdW-DF2's lattice (a = 3.608 Å), and is 6.2 Å thick, with its lowest 50% of atoms held. In rev-vdW-DF2's tests of this slab with Cl, CO and an adatom, a finer k-mesh than the energies' moved an energy of adsorption by up to 0.02 eV (1.4%), a wider cell (where the site was the same) by 0.03 eV (2.2%), and more held layers by 0.04 eV (3.0%), where the percentages are of those energies' mean size.", "method": "Plane-wave PAW DFT in our DFT code. rev-vdW-DF2 made the structures and vibrations, from starts that learned potentials proposed, and r²SCAN+rVV10, optB88-vdW and RPBE are single points on those structures. optB88-vdW is close kin to rev-vdW-DF2, so their agreement shows little, and RPBE has no dispersion, so it binds large fragments too weakly. A star marks what is adsorbed. Each fragment is alone in its cell on a clean face, where a film that grows is crowded and rough. Energies are electronic, with no zero-point energy unless they say so. The slab is Cu64, with its lowest 32 atoms held, in a cell of 0.90 nm² by 22.5 Å, with a dipole correction. Its k-mesh is 2×2 shifted for structures and 4×4 shifted for energies, which are extrapolated from a Gaussian smearing of 0.2 eV. Each energy had a search for lower electronic states. rev-vdW-DF2's also tested for a magnet, and the other methods have spin only where it found one. Wavenumbers are with the slab held still, so by the reduced mass the stretch of a bond to one of its atoms is too low, by up to about half where that atom is much the lighter. Reactants and products are each at their lowest found, and apart, from runs that aren't among those timed here. Atoms count as bonded within 1.22 times the sum of their covalent radii plus 0.1 Å, and hollows of different stacking aren't told apart.", "search": "The learned potential PET-MAD began 18 scans and 40 guesses with the bonds half made, and refined the lowest, which it also tried at 24 other places. Another learned potential climbed from 32 copies of the lowest tops. DFT tried 3 of the lowest paths, and a lower one may exist. Moves between sites and conformers are taken to be faster than the step. One calculator jumped between all these structures, which is the likely cause of any warning on its trajectory's energy.", "known_errors": ["Against 15 barriers of small molecules on Ru, Rh, Ir and NiAl, derived from measurements (three are those of functionals that match molecular beams, one of them RPBE), the mean absolute error was 0.41 eV (46% of the mean size) in rev-vdW-DF2, 0.50 (55%) in r²SCAN+rVV10, 0.35 (39%) in optB88-vdW and 0.16 (18%) in RPBE. On average rev-vdW-DF2 put the 7 from the gas 0.56 eV (77%) too low, the 5 splittings on the surface 0.29 eV (31%) too low and the 3 recombinations 0.28 eV (22%) too high. In rev-vdW-DF2, 29 differences between them of over 0.2 eV (0.87 on average) were 58% off, and 86% had the right sign. So rev-vdW-DF2 missed our pass mark (0.2 eV and 25%, with differences under 50% off and 85% right in sign). RPBE met it. Trends between faces are barely tested. No measured case had a halogen, a precursor or a large ligand, or was on Mo or a silicide.", "A random 162 steps were searched again on PET-MAD alone, about three times as hard and from another seed. In rev-vdW-DF2 its top was over 0.1 eV lower (about 14% of a typical barrier) in 24, and that much higher in 11. Only 10 of the lower ones were converged saddles that lead to the products, and those were at most 0.5 eV lower.", "As a test of the program alone, VASP made r²SCAN+rVV10 single points on the same structures for 1099 steps of smaller fragments without spin. Its barriers differed from our DFT code's by a mean 0.004 eV (0.6% of their mean size), and by at most 0.03."], "outcome": "The top is a saddle that was converged on DFT's forces, with a negative curvature along its mode. DFT relaxations from its two sides gave the structures before and after it. Those could stop at 0.05 eV/Å, so either may be a shelf and no true minimum.", "top_above_the_reactants_eV": {"rev-vdW-DF2": 0.54, "r²SCAN+rVV10": 0.59, "optB88-vdW": 0.51, "RPBE": 0.51, "range": "0.08 eV, 15% of their mean size (0.08 eV without RPBE)"}, "reaction_energy_eV": {"rev-vdW-DF2": -0.13, "r²SCAN+rVV10": -0.1, "optB88-vdW": -0.19, "RPBE": -0.41, "range": "0.31 eV, 149% of their mean size (0.09 eV without RPBE)", "signs": "agree"}, "rates": {"about": "By transition-state theory, at kT/h over the highest in free energy of the top and the two sides, with no tunnelling, diffusion or count of equivalent paths. Where two fragments meet, a constant is per site, and is to be multiplied by both coverages. The adsorbate's atoms vibrate harmonically on a rigid slab, with imaginary modes and those under 50 cm⁻¹ raised to that, which understates the entropy of what is loosely bound.", "°C": [200, 300, 400], "forward": {"rev-vdW-DF2_zero_point_change_to_the_top_eV": -0.06, "rev-vdW-DF2_prefactor_over_the_top_at_300_°C_per_s": "2.3e+13", "log10_rate_constant_per_s": {"rev-vdW-DF2": [8.1, 9.1, 9.8], "r²SCAN+rVV10": [7.6, 8.7, 9.5], "optB88-vdW": [8.5, 9.4, 10.1], "RPBE": [8.4, 9.4, 10.0], "range": [0.9, 0.7, 0.6], "range_without_RPBE": [0.9, 0.7, 0.6]}}, "backward": {"rev-vdW-DF2_zero_point_change_to_the_top_eV": 0.0, "rev-vdW-DF2_prefactor_over_the_top_at_300_°C_per_s": "2.2e+11", "log10_rate_constant_per_s": {"rev-vdW-DF2": [4.2, 5.4, 6.2], "r²SCAN+rVV10": [4.1, 5.3, 6.2], "optB88-vdW": [3.9, 5.2, 6.1], "RPBE": [1.6, 3.2, 4.4], "range": [2.6, 2.2, 1.8], "range_without_RPBE": [0.3, 0.2, 0.1]}}}, "in_rev-vdW-DF2": {"apart": {"OCFO*": "O to 1 Cu (×2)", "F*": "F to 3 Cu", "CO2*": "no bond to the slab"}, "along_the_path": {"before": {"eV_against_the_top_on_the_structures_mesh": -0.01, "parting_C2–F4_Å": 1.52, "bonded": "O to 2 Cu; F to 1 Cu"}, "top": {"eV_against_the_top_on_the_structures_mesh": 0.0, "parting_C2–F4_Å": 1.62, "bonded": "O to 1 Cu; F to 1 Cu"}, "after": {"eV_against_the_top_on_the_structures_mesh": -0.64, "parting_C2–F4_Å": 2.78, "bonded": "F to 3 Cu"}}, "at_the_top": {"bonds_to_the_slab_Å": {"O1–Cu(s)": [2.12], "F4–Cu(s)": [2.07]}, "own_bonds_Å": {"O1–C2": 1.25, "C2–O3": 1.18, "C2–F4": 1.62}, "bader_charge_e": -0.76, "bader_charges_e": {"O1": -1.18, "C2": 2.12, "O3": -1.1, "F4": -0.61}, "work_function_eV": {"clean": 5.02, "with_it": 5.91}, "d_band_centre_of_the_bonded_atoms_when_clean_eV": -2.44, "largest_move_of_a_slab_atom_Å": 0.08, "wavenumbers_cm-1": "70i 34 52 61 102 194 293 497 647 695 1191 1960", "structure_Å": "O1 0.00 0.00 1.86; C2 0.77 -0.35 2.78; O3 0.87 -0.32 3.96; F4 2.05 -1.06 2.09; Cu(s) -0.44 -1.02 0.05; Cu(s) 2.18 -1.03 0.03"}}, "run_times": ["a search for a fragment's poses with the learned potential PET-MAD (68 atoms): 552 s on 16 vCPUs (AMD EPYC).", "a search for a step's saddles with the learned potential PET-MAD (68 atoms): 1,747 s on 16 vCPUs (AMD EPYC).", "rev-vdW-DF2 search for a saddle and its ends in our DFT code, with the learned potential PET-MAD choosing the steps, 2 runs (68 atoms): 364 to 943 s each on 16 vCPUs (AMD EPYC, Intel Xeon).", "rev-vdW-DF2 relaxation of a slab in our DFT code (64 atoms): 33 s on 16 vCPUs (AMD EPYC).", "rev-vdW-DF2 single point on a slab in our DFT code, with a search for lower electronic states, 3 runs (64 to 68 atoms): 61 to 439 s each on 16 vCPUs (AMD EPYC, Intel Xeon).", "r²SCAN+rVV10 single point on a slab in our DFT code, with a search for lower electronic states, 2 runs (64 to 68 atoms): 156 to 861 s each on 16 vCPUs (AMD EPYC, Intel Xeon).", "optB88-vdW single point on a slab in our DFT code, with a search for lower electronic states, 2 runs (64 to 68 atoms): 51 to 123 s each on 16 vCPUs (AMD EPYC, Intel Xeon).", "RPBE single point on a slab in our DFT code, with a search for lower electronic states, 2 runs (64 to 68 atoms): 42 to 74 s each on 16 vCPUs (AMD EPYC, Intel Xeon).", "searches for saddles and their ends with a learned potential, and not DFT (68 atoms): 41 s on one shared H100.", "rev-vdW-DF2 force constants of an adsorbate by finite differences in our DFT code (68 atoms): 664 s on 16 vCPUs (Intel Xeon)."]}